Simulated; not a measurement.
{"formula": "LaTa2Al4", "space_group": "I4/mmm", "property": "orbital make-up of the electronic states", "method": {"name": "r²SCAN, with Löwdin's projections of the states", "program": "our DFT code", "known_error": "In our tests on 61 crystals, our DFT code and VASP agreed within 0.05 eV on a centre and 1 point on a share nine times in ten, but another choice of orbitals often changes a share by 10 to 60% of itself, and typically moves a centre by 0.1 eV, or by 0.3 for an early metal's d and 0.7 for a metal's p."}, "notes": ["Our DFT code projects the states on free atoms' orbitals, made orthogonal by Löwdin's method, and our own script averages over energy, so counts and shares are approximate.", "A shell's centre is the mean energy of the middle 80% of its filled states, over all its element's atoms, and its marks are the means around their 10% and 90% points. Its count includes its share of the bonds, so a formally empty shell has one too.", "Energies are from the Fermi level, and states are counted down to −12 eV, or −17 for La 5d, Ta 5d and Al 3p. A shell may have gaps between its marks, so its centre is a mean and needn't be a level. Weight in a distant band can pull a mark far out, and the centre too.", "Densities of states are of both spins, and are converged to about 5%, except beside narrow peaks and in dips. Those at the Fermi level are averaged over about 0.1 eV, so beside a steep edge they take in its tail.", "The rest of the states lies in shells that aren't named, such as most elements' outer s, or in no orbital, as between the atoms. Most metals' empty p shells aren't projected on, so their neighbours' counts and shares take in part of that weight.", "The d shell of La is wide enough to take in part of the neighbours' states, so its weight in the filled states and at the Fermi level can be too high.", "The f shell of La is empty in the free atom, so its count is mixed in from other states, and its weight in the filled states and at the Fermi level depends much on the projection.", "These states are calculated without spin–orbit coupling, which would split Ta 5d."], "values": {"filled_shells": {"La 5d": {"electrons_per_atom": 2.5, "centre_eV": -2.19, "lower_mark_eV": -5.9, "upper_mark_eV": -0.3}, "La 4f": {"electrons_per_atom": 0.1, "centre_eV": -1.56, "lower_mark_eV": -4.1, "upper_mark_eV": -0.2}, "Ta 5d": {"electrons_per_atom": 4.1, "centre_eV": -1.71, "lower_mark_eV": -4.4, "upper_mark_eV": -0.3}, "Al 3p": {"electrons_per_atom": 2.2, "centre_eV": -2.81, "lower_mark_eV": -7.1, "upper_mark_eV": -0.6}}, "states_at_the_fermi_level_per_eV_per_atom": 0.62, "mean_states_per_eV_per_atom_in_ranges_from_the_fermi_level": {"−1.5 to 0 eV": 0.82, "−0.3 to 0 eV": 0.92, "0 to 0.3 eV": 0.36, "0 to 1.5 eV": 0.45}, "shares_at_the_fermi_level_percent": {"Ta 5d": 53, "Al 3p": 22, "La 5d": 15, "La 4f": 1, "the rest": 8}, "states_at_the_fermi_level_per_eV_per_atom_of_its_element": {"La 5d": 0.67, "La 4f": 0.06, "Ta 5d": 1.14, "Al 3p": 0.24}}, "structure": {"cell": {"a": 7.006, "c": 5.502}, "sites": [["La", "2a", 0, 0, 0], ["Ta", "4d", 0, 0.5, 0.25], ["Al", "8h", 0.3067, 0.3067, 0]], "relaxed_in": "r²SCAN", "starting_structure": "a calculated one from the Alexandria database"}, "ground_state": {"method": "r²SCAN", "program": "our DFT code", "energy_above_hull_meV_per_atom": 75, "magnetic_order": "none"}, "notes_on_the_results": {"notes": ["Within 1.5 eV of the Fermi level the density of states, per eV and atom and averaged over about 0.1 eV, is highest (0.98) at −0.10 eV. It stays above half of that from −2.18 to +0.08 eV, which reaches beyond those 1.5 eV. Within 1.5 eV of the Fermi level it is lowest (0.25) at +1.10 eV."]}, "run_times": {"this_property": ["Our DFT code, r²SCAN single point with density of states (7 atoms, 8×8×8 k-mesh, 15×15×15 k-mesh for the density of states): 13 s on 16 vCPUs (AMD EPYC)."]}}